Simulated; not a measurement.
{"formula": "YRhSn", "space_group": "P-62m", "property": "phonon-limited electrical resistivity", "method": {"name": "Harmonic phonons and their coupling to the electrons by linear response in PBEsol, with spin–orbit coupling, and then the Boltzmann equation, whose result our own script scales to the converged plasma energy", "program": "dft", "known_error": "In our tests on 16 heavy metals it gave 0.6 to 1.3 times the measured resistivities, and typically 0.85 times."}, "notes": ["The mesh of phonons stands for a supercell 11 Å wide. The electrons' smearing of 0.4 eV, with which the phonons were calculated, can hide a weak charge-density wave. For the sums over the Fermi surface, the phonons and their coupling were interpolated onto a much denser mesh.", "The resistivity that is given without an axis is the inverse of the conductivity's mean over directions, the mean free path is a mean too, and the plasma energy a root mean square.", "In our tests on 19 superconductors, which were without spin–orbit coupling, λ in PBEsol missed the value inferred from experiment by a factor of 1.4 on average.", "It's in PBEsol since the DFT code's linear response in r²SCAN doesn't take spin–orbit coupling."], "caution": "Some of these results are doubtful; see the notes after them.", "values": {"resistivity_300K_microohm_cm": 64, "resistivity_by_axis_300K_microohm_cm": {"a": 81, "c": 45}, "resistivity_rise_300K_percent_per_K": 0.34, "resistivity_77K_microohm_cm": 14, "resistivity_of_8nm_wire_along_best_of_three_axes_300K_microohm_cm": 58, "current_weighted_mean_free_path_300K_nm": 4.5, "drude_lifetime_300K_fs": 7.6, "electronic_thermal_conductivity_by_wiedemann_franz_300K_W_per_m_K": 11, "plasma_energy_eV": 3.2, "plasma_energy_by_axis_eV": {"a": 2.6, "c": 4.1}, "root_mean_square_fermi_speed_1e6_m_per_s": 0.36, "states_of_both_spins_at_fermi_level_per_eV_per_atom": 0.61, "electron_phonon_coupling_lambda": 0.56, "transport_electron_phonon_coupling": 0.72, "phonon_energy_below_which_half_of_the_transport_coupling_lies_meV": 6.5, "phonon_energy_below_which_half_of_the_resistivity_at_77K_lies_meV": 4.6}, "structure": {"cell": {"a": 7.556, "c": 3.812}, "sites": [["Y", "3f", 0.4056, 0, 0], ["Rh", "1a", 0, 0, 0], ["Rh", "2d", "1/3", "2/3", 0.5], ["Sn", "3g", 0.7383, 0, 0.5]], "relaxed_in": "r²SCAN", "starting_structure": "a calculated one from the Materials Project"}, "ground_state": {"method": "r²SCAN", "program": "dft", "energy_above_hull_meV_per_atom": 0, "magnetic_order": "none"}, "notes_on_the_results": {"notes": ["The values aren't for the structure given, but for the one to which it relaxes again in PBEsol without spin–orbit coupling, where its volume is 2.6% smaller.", "In μΩ cm, the resistivity is 1207 times the transport coupling, λ_tr, over the square of the plasma energy in eV, times 0.98 for how fully 300 K excites the phonons, and times 0.76 for the rest: the current favours the states that scatter least, and the bands change within kT of the Fermi level. The rise with temperature and the value at 77 K are by Ziman's formula, which at 77 K lay 10 to 80% above the full Boltzmann equation in our tests.", "The wire is a square one along c, the best of three directions at right angles, whose walls scatter every electron diffusely. Wires in other directions may differ: in our two tests on cubic metals, they gave up to 7% more in NiAl, and about twice as much in ReO₃.", "The mean free path isn't scaled to the converged plasma energy, and its convergence with the mesh for the Fermi surface wasn't checked. With an eighth of the points on the mesh for the Fermi surface, the resistivity comes out 4% higher, and changes by up to 14% along single directions, and the wire's differs by 17%. That is usually mostly the coarser mesh's own error, and no error bar. The full mesh's density of states is within 3% of the converged one. The phonons' own mesh wasn't refined. At q = (0, 0, 0.5) and q = (0.5, 0, 0.5) in the reciprocal axes of the cell that is given, where a distortion would double the primitive cell, the phonons are merely interpolated, so an instability there could be missed."]}, "run_times": {"this_property": ["PBEsol single point, 2 runs (9 atoms): 7 s (54 k-points) and 20 s (637 k-points) on 4 vCPUs (AMD EPYC).", "PBEsol relaxation (9 atoms, 250 k-points, 5 steps): 29 s on 4 vCPUs (AMD EPYC).", "PBEsol+SOC DFPT electron–phonon coupling with its ground state, Boltzmann resistivity and Eliashberg equations (9 atoms, 324 k-points, 12-point q-mesh, 6,144-point fine k- and q-mesh): 2.5 h on 60 vCPUs (AMD EPYC).", "Together these used 151 vCPU-hours."]}}